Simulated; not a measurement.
{"formula": "PbTaF7", "space_group": "P2_1/m", "property": "refractive index and optical absorption", "method": {"name": "r²SCAN with spin–orbit coupling, by independent particles, with the shift that would give HSE06's gap without the coupling, and without excitons, local fields or phonons", "program": "dft", "known_error": "In our tests it missed 15 measured gaps of compounds of Tl, Pb or Bi by 0.4 eV on average, mostly too low, and eight refractive indices were 4% too high."}, "notes": ["Each transition is smeared by 0.1 eV, which limits how well an onset is placed.", "In our tests on five halides of Tl or Pb, HSE06's gap with the coupling was 0.4 to 1.0 eV narrower than the measured one.", "The remaining notes are on the crystal's structure and ground state.", "The gap of a halide in r²SCAN is typically 25 to 35% too narrow, by our tests.", "With spin–orbit coupling a gap in r²SCAN is usually too narrow, so it needn't be nearer the real one than the gap without."], "structure": {"cell": {"a": 4.9, "b": 7.32, "c": 6.79, "beta": 93.92}, "sites": [["Pb", "2e", 0.0147, 0.25, 0.3187], ["Ta", "2e", 0.4639, 0.25, 0.7841], ["F", "2e", 0.1614, 0.25, 0.9488], ["F", "2e", 0.5937, 0.25, 0.5118], ["F", "2e", 0.6381, 0.25, 0.0543], ["F", "4f", 0.1969, 0.0774, 0.6403], ["F", "4f", 0.3264, 0.5303, 0.2097]], "relaxed_in": "r²SCAN", "starting_structure": "a calculated one from the Materials Project"}, "values": {"refractive_index_at_long_wavelengths": 1.7, "electronic_permittivity": 2.88, "refractive_index_at_589_nm": 1.72, "refractive_index_at_589_nm_by_polarisation": {"along b": 1.71, "at 9° from a": 1.71, "nearly perpendicular to the ab plane": 1.73}, "birefringence_at_long_wavelengths": 0.014, "birefringence_at_589_nm": 0.015, "abbe_number": 50, "onset_of_direct_absorption_at_1_per_μm_eV": 6.75, "onset_above_band_gap_eV": 0.33, "onset_of_direct_absorption_at_10_per_μm_eV": 6.75, "direct_absorption_at_589_nm_per_μm": 0, "efficiency_of_an_ideal_solar_cell_0.5_μm_thick_by_direct_absorption_percent": 0.0}, "ground_state": {"method": "r²SCAN", "program": "dft", "energy_above_hull_meV_per_atom": 0, "magnetic_order": "none"}, "notes_on_the_results": {"notes": ["Every transition is moved up by 1.15 eV, which without the coupling would make the least direct gap 6.96 eV, as in HSE06. The coupling narrows r²SCAN's least direct gap by 0.21 eV, to 5.60 eV, which the shift makes 6.75 eV. It narrows r²SCAN's band gap by 0.40 eV, and the same change turns the 6.81 eV in HSE06 into 6.41 eV.", "Up to 14 eV, the mean ε₂, smoothed, has peaks of 2.5 at 7.8 eV and 5.3 at 9.0 eV.", "Without the coupling, by the same functional and shift, absorption would reach 1 per μm at 6.96 eV, which is 0.15 eV above its band gap of 6.81 eV; the index at 589 nm would be 1.70; the Abbe number would be 54.3; a film's efficiency would be 0.0%."]}, "run_times": {"this_property": ["r²SCAN single point (18 atoms, 40 k-points): 8 s on 4 vCPUs (AMD EPYC).", "r²SCAN single point (18 atoms, 168 k-points): 9 s on 16 vCPUs (AMD EPYC).", "HSE06 single point with band energies (18 atoms, 24 k-points, bands at 6 k-points): 16 s on 16 vCPUs (AMD EPYC).", "r²SCAN+SOC single point with band energies (18 atoms, 40 k-points, with a search for the band edges over many further k-points): 17 s on 16 vCPUs (AMD EPYC).", "r²SCAN+SOC single point with independent-particle optics (18 atoms, 54 k-points, 1,458-point k-mesh for the optics, 134 empty bands): 27 min on 32 vCPUs (AMD EPYC).", "r²SCAN single point with independent-particle optics (18 atoms, 54 k-points, 1,458-point k-mesh for the optics, 67 empty bands): 3.1 min on 16 vCPUs (AMD EPYC).", "r²SCAN single point with independent-particle optics (18 atoms, 72 k-points, 67 empty bands): 4.8 min on 4 vCPUs (AMD EPYC).", "Together these used 16 vCPU-hours."]}}